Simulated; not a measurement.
{"formula": "SrPd4GaSn2", "space_group": "R-3m", "property": "Mössbauer parameters", "of": {"nucleus": "119Sn"}, "method": {"name": "r²SCAN", "program": "dft", "known_error": "In our tests its isomer shifts missed 27 measured ones by 0.12 mm/s on average, and its splittings were typically a quarter off, and too large for tin(II)."}, "notes": ["The parameters are for atoms at rest. Velocities are for the γ ray of 23.87 keV. The splitting has the sign of eQVzz, for the excited level's tabulated quadrupole moment Q of −132 mb (Stone, IAEA, INDC(NDS)-0833, 2021).", "The isomer shift is against CaSnO₃ or SnO₂, from the density at the nucleus by a straight line that is fitted to the measured shifts of 27 sites. How well it ranks similar crystals hasn't been tested.", "Spin–orbit coupling is left out, which can move the gradients at and beside Sn. In our tests it moved some heavy elements' by next to nothing, and Bi's in Bi₂Se₃ by over half."], "structure": {"cell": {"a": 4.495, "c": 27.783}, "sites": [["Sr", "3a", 0, 0, 0], ["Pd", "6c", 0, 0, 0.1416], ["Pd", "6c", 0, 0, 0.4116], ["Ga", "3b", 0, 0, 0.5], ["Sn", "6c", 0, 0, 0.2442]], "relaxed_in": "r²SCAN", "starting_structure": "a calculated one from the Alexandria database"}, "values": {"sites": {"Sn": {"isomer_shift_mm_per_s": 1.76, "quadrupole_splitting_mm_per_s": -0.78, "Vzz_1e21_V_per_m2": 9.38, "asymmetry": 0, "Vzz_axis": "along c (towards a neighbouring Pd)"}}}, "ground_state": {"method": "r²SCAN", "program": "dft", "energy_above_hull_meV_per_atom": 86, "magnetic_order": "none"}, "notes_on_the_results": {"notes": ["By Löwdin's projections, Sn's valence shell holds 1.33 s and 2.75 p electrons, of which the p orbital along the axis of Vzz holds 0.91 electrons, and the two across it 0.92 each on average. These counts move charge from anions to cations, so they compare only between sites with like neighbours, and to about 0.03 electron. In our tests an imbalance of under 0.2 electron followed the gradient poorly. In a few test crystals an s electron was worth about +3.6 mm/s of shift, and a p electron −0.4."]}, "run_times": {"this_property": ["r²SCAN single point with electric field gradients, 2 runs (8 atoms): 14 s (1,372 k-points) and 18 s (2,700 k-points) on 16 vCPUs.", "r²SCAN single point (8 atoms, 722 k-points): 33 s on 4 vCPUs (AMD EPYC).", "Together these used 11 vCPU-minutes."]}}